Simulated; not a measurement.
{"formula": "YPd2F11", "space_group": "I4/mcm", "property": "Bader charges", "method": {"name": "r²SCAN, with Bader's analysis of the density", "program": "our DFT code", "known_error": "In our tests on over 100 crystals, our DFT code's and VASP's mean charges of an element differed by 0.01 e in the median, and by about 0.3 e at most, in perchlorates, where our DFT code's match a calculation with all the electrons."}, "notes": ["Sites are numbered by element in the order of the structure's list, and are given only where an element's atoms differ by 0.05 e or more.", "A Bader charge is not an oxidation state: in a salt it's usually smaller, and in an alloy it also counts how the atoms share the space.", "Our own script averages the atoms' charges, and gives any maximum of the density on a bond between two like atoms of a non-metal or metalloid to those atoms.", "The remaining notes are on the crystal's structure and ground state.", "In our tests on compounds of Rh, Ir, Pd, Pt or Au with oxygen or a halogen, the gap in r²SCAN was typically 30 to 50% narrower than HSE06's, which may itself be too wide."], "structure": {"cell": {"a": 8.67, "c": 10.155}, "sites": [["Y", "4a", 0, 0, 0.25], ["Pd", "8h", 0.1661, 0.6661, 0], ["F", "4d", 0, 0.5, 0], ["F", "8h", 0.3153, 0.8153, 0], ["F", "32m", 0.0613, 0.2172, 0.3661]], "relaxed_in": "r²SCAN", "starting_structure": "a calculated one from the Alexandria database"}, "values": {"mean_charges_e": {"Y": 2.47, "Pd": 1.95, "F": -0.58}, "charges_of_unlike_sites_e": {"F1": -0.57, "F2": -0.44, "F3": -0.61}, "mean_basin_volumes_Å3": {"Y": 12.1, "Pd": 10.4, "F": 13.5}}, "ground_state": {"method": "r²SCAN", "program": "our DFT code", "energy_above_hull_meV_per_atom": 52, "magnetic_order": "none"}, "notes_on_the_results": {"notes": ["The basins leave out 5% of the cell, where the density is under 0.001 electrons per bohr³."]}, "run_times": {"this_property": ["Our DFT code, r²SCAN single point with Bader charges (28 atoms, 5×5×5 k-mesh): 33 s on 4 vCPUs (AMD EPYC)."]}}